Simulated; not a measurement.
{"formula": "LiBaIrF6", "space_group": "P312", "property": "effective masses", "method": {"name": "r²SCAN without spin–orbit coupling or phonons, as the bare bands' conductivity masses, averaged over each edge's carriers at 300 K", "program": "The DFT code and BoltzTraP2 26.3.1"}, "notes": ["A carrier's mass is the harmonic mean over directions.", "The distance to the next band is the least at one k-point, among the states within 0.1 eV of the edge.", "A density-of-states mass gives the effective density of states at 300 K, and can lie under the conductivity mass where a band isn't parabolic.", "Spin–orbit coupling on its heavy atoms can change the masses markedly.", "Values are capped at 50 mₑ. A heavier mass is only rough, and the interpolation's noise can make it far too light.", "Coordinates of k are in the reciprocal axes of the conventional cell.", "The remaining notes are on the crystal's structure and ground state.", "In our tests on compounds of Rh, Ir, Pd, Pt or Au with oxygen or a halogen, the gap in r²SCAN was typically 30 to 50% narrower than HSE06's, which may itself be too wide.", "With spin–orbit coupling a gap in r²SCAN is usually too narrow, so it needn't be nearer the real one than the gap without."], "caution": "Some of these results are doubtful; see the notes after them.", "values": {"electron_mass_mₑ": 9.4, "electron_masses_by_direction_mₑ": {"in the ab plane": 12, "along c": 6.7}, "electron_density_of_states_mass_mₑ": 21, "effective_density_of_conduction_states_at_300_K_per_cm3": 2.4e+21, "conduction_bottom_at": "L", "distance_to_the_next_conduction_band_eV": 0.06, "hole_mass_mₑ": 47, "hole_masses_by_direction_mₑ": {"in the ab plane": "over 50", "along c": 33}, "hole_density_of_states_mass_mₑ": 31, "effective_density_of_valence_states_at_300_K_per_cm3": 4.4e+21, "valence_top_at": "near k = (0.32, 0.32, 0.33)", "distance_to_the_next_valence_band_eV": 0.0}, "structure": {"cell": {"a": 5.339, "c": 5.643}, "sites": [["Li", "1a", 0, 0, 0], ["Ba", "1d", "1/3", "2/3", 0.5], ["Ir", "1e", "2/3", "1/3", 0], ["F", "6l", 0.3389, 0.0334, 0.8027]], "relaxed_in": "r²SCAN", "starting_structure": "a calculated one from the Alexandria database"}, "ground_state": {"method": "r²SCAN", "program": "dft", "energy_above_hull_meV_per_atom": 72, "magnetic_order": "none"}, "notes_on_the_results": {"notes": ["The conduction band comes within 0.02 eV of its bottom at a point near k = (0.32, 0.32, 0.33) too.", "Holes, whose edge lies at a point near k = (0.32, 0.32, 0.33): 59 mₑ in the ab plane and 32.7 along c, with a harmonic mean of 46.7. Their density-of-states mass, with all bands and valleys, is 31.3 mₑ. At the edge's own wavevector, the next band lies 0.08 eV lower. Among the states within 0.1 eV of the edge, that vertical distance falls to zero."], "on_the_method": {"known_error": "We have no test on bands as narrow as its electrons' and holes', whose masses depend strongly on the functional, and whose real carriers often hop as small polarons."}}, "run_times": {"this_property": ["r²SCAN single point with band energies, 3 runs (9 atoms, 81 k-points): from 12 s (bands at 1 k-point) to 27 s (bands at 134 k-points) on 4 vCPUs (Intel Xeon), summing to 54 s.", "r²SCAN single point with band energies, 2 runs (9 atoms, 81 k-points, bands at 320 k-points): 14 to 16 s each on 16 vCPUs (Intel Xeon).", "BoltzTraP2, band interpolation and Boltzmann transport (9 atoms, 5 bands, 171 irreducible k-points): 5 s on 4 vCPUs (AMD EPYC).", "Together these used 12 vCPU-minutes."]}}